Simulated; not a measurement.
{"formula": "K2PbTe3O12", "space_group": "R-3m", "property": "refractive index and optical absorption", "method": {"name": "r²SCAN by independent particles, moved to HSE06's gap, without excitons, local fields, phonons or spin–orbit coupling", "program": "dft", "known_error": "In our tests on 54 crystals with direct gaps over 1.2 eV, it missed the refractive index measured below the gap by 3% on average, while Abbe numbers were about a quarter too high, and absorption near the edge was often only half the measured."}, "notes": ["If p, d or f levels of Pb and Te form a band edge, spin–orbit coupling mixes them, which can brighten a weak or forbidden transition, though not one that parity forbids.", "The onsets share the error of HSE06's gap. In our tests on 150 semiconductors to which it gave 1 to 4 eV, HSE06 missed the measured gap by 0.3 eV on average, and was up to about 1 eV too narrow in ionic ones.", "The remaining notes are on the crystal's structure and ground state.", "The gap in r²SCAN is typically 20 to 30% too narrow, by our tests."], "structure": {"cell": {"a": 7.268, "c": 17.802}, "sites": [["K", "6c", 0, 0, 0.3753], ["Pb", "3a", 0, 0, 0], ["Te", "9d", 0.5, 0, 0.5], ["O", "18h", 0.1317, 0.8683, 0.1817], ["O", "18h", 0.1474, 0.8526, 0.9382]], "relaxed_in": "r²SCAN", "starting_structure": "a guess, made by putting other elements into another crystal's structure, and relaxing or resizing it with learned potentials"}, "values": {"refractive_index_at_long_wavelengths": 1.87, "electronic_permittivity": 3.49, "refractive_index_at_589_nm": 1.92, "refractive_index_at_589_nm_by_polarisation": {"across c": 1.93, "along c": 1.92}, "birefringence_at_long_wavelengths": 0.003, "birefringence_at_589_nm": 0.008, "abbe_number": null, "onset_of_direct_absorption_at_1_per_μm_eV": 3.27, "onset_above_band_gap_eV": 0.86, "onset_of_direct_absorption_at_10_per_μm_eV": 3.93, "direct_absorption_at_589_nm_per_μm": 0, "efficiency_of_an_ideal_solar_cell_0.5_μm_thick_by_direct_absorption_percent": 2.6}, "ground_state": {"method": "r²SCAN", "program": "dft", "energy_above_hull_meV_per_atom": 0, "magnetic_order": "none"}, "notes_on_the_results": {"notes": ["Every transition is moved up by 0.94 eV, which makes the least direct gap 2.44 eV, as in HSE06. The band gap in HSE06 is 2.41 eV, and without phonons nothing is absorbed between the two.", "The transition across r²SCAN's least direct gap, at Γ, is forbidden or nearly so: its Kane energy 2|p|²/m is under 0.01 eV. The first transition at that point whose mean Kane energy is 1 eV or more lies 0.91 eV higher.", "Direct absorption that is under 1 per μm, but can still matter in a thick piece, begins at the least direct gap of 2.44 eV.", "The polarisations' onsets lie close together: their spread, from where one reaches 1 per μm to where all do, is 0.01 eV.", "Up to 9 eV, the mean ε₂, smoothed by 0.1 eV, has peaks of 2.2 at 6.2 eV and 2.0 at 7.1 eV.", "The mean index rises by 0.0520 from 656 to 486 nm, for an Abbe number of 17.8, which doesn't count, since the crystal absorbs at or near those wavelengths.", "Sunlight (AM1.5G) offers 7.4 mA/cm² above the band gap of 2.41 eV, of which a film 500 nm thick on a mirror, with no reflection at its front, absorbs 1.4. With only the radiative loss of a perfect absorber with that gap, a film's efficiency would be 2.6%."]}, "run_times": {"this_property": ["HSE06 single point with band energies (18 atoms, 4×4×4 k-mesh, bands at 1 k-point): 24 s on 16 vCPUs (AMD EPYC).", "r²SCAN single point with independent-particle optics (18 atoms, 4×4×4 k-mesh, 133 bands, k·p interpolation between the k-points): 48 s on 4 vCPUs (Intel Xeon).", "r²SCAN single point with independent-particle optics (18 atoms, 4×4×4 k-mesh, 1 k-point for the optics, 24 empty bands): 15 s on 4 vCPUs (AMD EPYC).", "Together these used 11 vCPU-minutes."]}}